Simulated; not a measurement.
{"formula": "MnAu3Al", "space_group": "Cmcm", "property": "relaxed structure and formation energy", "method": {"name": "r²SCAN", "program": "our DFT code", "known_error": "On magnetic metals in our tests, it missed measured formation enthalpies by 0.08 eV per atom and volumes by 2% on average. Its competing phases and elements may have used any of our builds. Put on one zero, their energies agreed within 0.13 meV per atom in nine of ten, but about one magnetic run in fifty ended in another state."}, "notes": ["A learned potential took the relaxation's first steps, and DFT finished it. No distortion of lower symmetry was looked for, except any that an order of spins or orbitals brings, so the crystal may be unstable against one.", "The values with spin–orbit coupling rest on a further run, with no atom moved and the spins started along c. All the others leave it out. In our tests on six compounds, our DFT code and VASP differed by 0.01 eV per atom on average in the coupling's effect on the formation energy.", "The hull is built from a list of measured and predicted phases of these elements, in the same method. Most of those were relaxed by a learned potential and then loosely by DFT, which in a few left the potential's cell as it was.", "In our tests the cohesive energies of 22 transition metals missed by 0.4 eV per atom on average, and a compound carries its elements' errors in proportion.", "The states at the Fermi level are averaged over about 0.1 eV.", "A label such as Au1 counts that element's sites, in the structure's order.", "The formation energy is relative to antiferromagnetic δ-Mn (lower in r²SCAN than its usual form), fcc Au and fcc Al.", "r²SCAN can give a metal moments that are too large, or that the real one lacks, and can choose the wrong order."], "values": {"formation_energy_eV_per_atom": -0.338, "energy_above_hull_meV_per_atom": 7, "cohesive_energy_eV_per_atom": 3.76, "band_gap_eV": 0.0, "states_at_fermi_level_per_eV_per_atom": 0.26, "unenhanced_sommerfeld_coefficient_mJ_per_K2_per_mol_of_atoms": 0.6, "density_g_per_cm3": 13.61, "volume_Å3_per_atom": 16.42, "magnetic_order": "antiferromagnetic", "kind_of_order_is_decided_in_this_method": true, "net_moment_μB_per_formula_unit": 0.0, "formation_energy_with_spin_orbit_eV_per_atom": -0.357, "band_gap_with_spin_orbit_eV": 0.0, "states_at_fermi_level_with_spin_orbit_per_eV_per_atom": 0.25, "dimensions_of_bonding": 3, "is_polar": false, "nearest_neighbours_Å": {"Au–Al": 2.71, "Mn–Au": 2.73}, "neighbours": {"Mn": "9 Au at 2.73 to 2.99 Å and 1 Al at 2.98 Å", "Au1": "3 Al (2 at 2.71 and 1 at 2.91 Å), 2 Mn at 2.74 Å and 5 Au (1 at 2.81, 2 at 2.87 and 2 at 2.88 Å)", "Au2": "4 Mn at 2.79 Å, 2 Au at 2.81 and 2.82 Å and 4 Al (2 at 2.82 and 2 at 2.83 Å)", "Au3": "2 Al at 2.71 Å, 3 Mn (2 at 2.73 and 1 at 2.99 Å) and 5 Au (1 at 2.82, 2 at 2.88 and 2 at 2.89 Å)", "Al": "9 Au at 2.71 to 2.91 Å and 1 Mn at 2.98 Å"}, "lowest_mixture_of_other_formulas": [{"formula": "Mn2Au3", "space_group": "I4/mmm", "share_of_atoms": 0.5, "formation_energy_eV_per_atom": -0.326, "structure_is_from": "Alexandria"}, {"formula": "Au7Al4", "space_group": "P2_1/m", "share_of_atoms": 0.44, "formation_energy_eV_per_atom": -0.349, "structure_is_from": "our own calculations"}, {"formula": "AuAl2", "space_group": "Fm-3m", "share_of_atoms": 0.06, "formation_energy_eV_per_atom": -0.483, "structure_is_from": "the Materials Project"}], "energy_above_that_mixture_meV_per_atom": 7}, "structure": {"cell": {"a": 4.76, "b": 14.509, "c": 4.754}, "sites": [["Mn", "4c", 0, 0.1496, 0.25], ["Au", "4c", 0, 0.5554, 0.25], ["Au", "4c", 0, 0.7493, 0.25], ["Au", "4c", 0, 0.9436, 0.25], ["Al", "4c", 0, 0.3548, 0.25]], "relaxed_in": "r²SCAN", "before_relaxation": {"source": "a calculated one from the Alexandria database", "space_group": "P2_1/m", "cell": {"a": 4.763, "b": 4.751, "c": 7.73, "beta": 107.29}, "sites": [["Mn", "2e", 0.1294, 0.25, 0.2977], ["Au", "2e", 0.5406, 0.25, 0.113], ["Au", "2e", 0.7263, 0.25, 0.4999], ["Au", "2e", 0.9303, 0.25, 0.887], ["Al", "2e", 0.3332, 0.25, 0.704]]}}, "notes_on_the_results": {"notes": ["The crystal's relaxation began in space group P2_1/m with 10 atoms in the primitive cell, and ended within 0.03 Å of the higher symmetry of space group Cmcm.", "Another structure of this formula, one from Alexandria in space group P-1, lies 1 meV per atom above the crystal, which counts as a tie, and has nearly the same volume.", "Against the structure on which the magnetic orders were first compared, the lowest one's relaxation shifts atoms by up to 0.15 Å."]}, "run_times": {"relaxation_and_ground_state": ["The learned potential PET-OMat, first guess at the structure, which DFT may not use (10 atoms): 14 s on 4 vCPUs (AMD EPYC).", "Our DFT code, r²SCAN single point, 3 runs (10 atoms, spin-polarised): from 10 s (60 k-points) to 79 s (576 k-points) on 4 vCPUs, summing to 2.6 min.", "Our DFT code, r²SCAN single point, 11 runs (spin-polarised, light settings): from 8 s (10 atoms, 192 k-points) to 42 s (40 atoms, 48 k-points) on 16 vCPUs, summing to 3.1 min.", "Our DFT code, r²SCAN relaxation (10 atoms, 224 k-points, spin-polarised, 6 steps): 72 s on 4 vCPUs (Intel Xeon 6975P-C).", "Our DFT code, r²SCAN relaxation, 4 runs (spin-polarised): from 20 s (10 atoms, 560 k-points, 4 steps) to 56 s (20 atoms, 288 k-points, 4 steps) on 16 vCPUs, summing to 2.6 min.", "Our DFT code, r²SCAN relaxation (10 atoms, 576 k-points, spin-polarised, 5 steps): 5 s on one H100 GPU.", "Our DFT code, r²SCAN single point with band energies (20 atoms, 288 k-points, bands at 195 k-points, spin-polarised): 70 s on 16 vCPUs (AMD EPYC).", "Our DFT code, r²SCAN single point with density of states (20 atoms, 60 k-points, 480-point k-mesh for the density of states, spin-polarised): 36 s on 16 vCPUs (AMD EPYC).", "Our DFT code, r²SCAN+SOC single point with density of states (20 atoms, 60 k-points, 480-point k-mesh for the density of states): 3.1 min on 16 vCPUs (Intel Xeon).", "Together these used 3.1 vCPU-hours and 5 s of an H100."]}}